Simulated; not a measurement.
{"formula": "P", "space_group": "Imma", "property": "plasma frequency and Fermi velocity", "method": {"name": "r²SCAN", "program": "The DFT code and BoltzTraP2 26.3.1", "known_error": "In our tests on 28 metals, its plasma frequencies missed the measured ones by 13% in the median and were mostly too high, most of all in the magnets Fe and FeSn, at 1.7 and 2.6 times the measured."}, "notes": ["BoltzTraP2 interpolated the bands from 16601 irreducible k-points. The sums over the Fermi surface are at 300 K, without spin–orbit coupling. The plasma frequency is Drude's, unscreened. All electrons are taken to have one mean free path λ, which isn't calculated. Correlations that make electrons heavier are left out."], "caution": "Some of these results are doubtful; see the notes after them.", "values": {"plasma_frequency_eV": 4.09, "rms_fermi_velocity_1e5_m_per_s": 11.8, "resistivity_times_mean_free_path_1e-16_ohm_m2": 37.5, "lowest_plasma_frequency_eV": 2.15, "highest_plasma_frequency_eV": 5.93, "resistivity_times_mean_free_path_along_best_axis_1e-16_ohm_m2": 19.4, "resistivity_times_mean_free_path_along_worst_axis_1e-16_ohm_m2": 92.8}, "structure": {"cell": {"a": 3.4, "b": 5.05, "c": 3.734}, "sites": [["P", "4e", 0, 0.25, 0.0524]], "relaxed_in": "r²SCAN", "starting_structure": "a calculated one from the Open Quantum Materials Database"}, "ground_state": {"method": "r²SCAN", "program": "dft", "energy_above_hull_meV_per_atom": 116, "magnetic_order": "none"}, "notes_on_the_results": {"notes": ["The plasma frequency is 5.93 eV along b, 3.21 along a and 2.15 along c, with a root mean square of 4.09. On their own k-mesh, these sums have 0.074 states per eV and atom at the Fermi level.", "The resistivity times λ is 19.4 × 10⁻¹⁶ Ω m² along b, 56.2 along a and 92.8 along c, with a harmonic mean of 37.5.", "These figures aren't quite converged: between the two densest k-meshes that were used, the lowest, the middle and the highest plasma frequency differ by 0.03, 0.07 and 0.38 eV, and their root mean square by 5%.", "The remaining notes are on the crystal's structure and ground state.", "The crystal lies 116 meV per atom above another structure of this formula, in space group P2/c, whose strongest bonds, judged by their lengths, form layers."]}, "run_times": {"this_property": ["r²SCAN single point with band energies, 7 runs (2 atoms, 1,536 k-points): from 5 s (bands at 320 k-points) to 13 s (bands at 1,000 k-points) on 4 vCPUs (Intel Xeon), summing to 71 s.", "r²SCAN single point with band energies, 6 runs (2 atoms, 1,536 k-points): from 5 s (bands at 3,703 k-points) to 8 s (bands at 4,150 k-points) on 16 vCPUs (Intel Xeon), summing to 39 s.", "BoltzTraP2, band interpolation and Boltzmann transport, 3 runs (2 atoms, 4 bands): from 10 s (369 irreducible k-points) to 48 s (2,744 irreducible k-points) on 4 vCPUs (AMD EPYC), summing to 71 s.", "BoltzTraP2, band interpolation and Boltzmann transport, 2 runs (2 atoms, 4 bands): 2.6 min (7,406 irreducible k-points) and 16 min (16,601 irreducible k-points) on 32 vCPUs.", "Together these used 10 vCPU-hours."]}}